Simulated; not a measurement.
{"formula": "LaMnSe3", "space_group": "Pnma", "property": "band gap", "method": {"name": "HSE06, without phonons or spin–orbit coupling", "program": "dft", "known_error": "In our tests HSE06 and r²SCAN disagreed on which magnets are half-metals, as on Co₂MnSi and Co₂FeSi, and we have no test of one spin's gap against measurement."}, "notes": ["HSE06 exaggerates a metal's splitting of the spins, and can make a half-metal of one that really has no such gap, or no moments.", "The calculation keeps the crystal's symmetry, so it could miss a gap that needs orbitals or charges to order, or atoms to pair.", "The remaining notes are on the crystal's structure and ground state.", "Without a U, r²SCAN can turn an insulating sulfide or selenide with moments into a metal, as r²SCAN did GaV₄S₈ in our tests, though most such metals had no gap in HSE06 either.", "r²SCAN can give a metal moments that are too large, or that the real one lacks, and can choose the wrong order."], "values": {"band_gap_eV": 0.0, "gap_of_one_spin_eV": 1.1}, "structure": {"cell": {"a": 8.207, "b": 4.077, "c": 13.888}, "sites": [["La", "4c", 0.095, 0.25, 0.1712], ["Mn", "4c", 0.3411, 0.25, 0.946], ["Se", "4c", 0.1917, 0.25, 0.7863], ["Se", "4c", 0.3461, 0.25, 0.5055], ["Se", "4c", 0.4808, 0.25, 0.1105]], "relaxed_in": "r²SCAN", "starting_structure": "a calculated one from the Open Quantum Materials Database"}, "ground_state": {"method": "r²SCAN", "program": "dft", "energy_above_hull_meV_per_atom": 42, "band_gap_eV": 0.0, "magnetic_order": "ferromagnetic"}, "notes_on_the_results": {"notes": ["It is a half-metal in HSE06: the minority spin has a gap of 1.10 eV, with the Fermi level about 0.2 eV above the gap's lower edge.", "In r²SCAN it isn't a half-metal."]}, "run_times": {"this_property": ["HSE06 single point with band energies, 2 runs (20 atoms, 32 k-points, bands at 14 k-points, spin-polarised): 91 s to 2.1 min each on 32 vCPUs (AMD EPYC).", "PBEsol+U single point, 2 runs (20 atoms, 6 k-points, spin-polarised): 12 to 13 s each on 4 vCPUs (AMD EPYC).", "PBEsol+U search for the lowest filling of the orbitals (20 atoms, 6 k-points, spin-polarised, light settings): 17 s on 4 vCPUs (AMD EPYC).", "Together these used 2.0 vCPU-hours."]}}